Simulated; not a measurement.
{"formula": "HfGa2Al8", "space_group": "Immm", "property": "relaxed structure and formation energy", "method": {"name": "r²SCAN", "program": "dft", "known_error": "On alloys and other crystals with few anions or none in our tests, it missed measured formation enthalpies by 0.05 eV per atom and volumes by 1.5% on average. Its competing phases and elements may have used any of our builds. Put on one zero, their energies agreed within 0.13 meV per atom in nine of ten, but about one magnetic run in fifty ended in another state."}, "notes": ["A learned potential took the relaxation's first steps, and DFT finished it. No distortion of lower symmetry was looked for, except any that an order of spins or orbitals brings, so the crystal may be unstable against one.", "The values with spin–orbit coupling rest on a further run, with no atom moved. All the others leave it out.", "The hull is built from a list of measured and predicted phases of these elements, in the same method. Most of those were relaxed by a learned potential and then loosely by DFT, which in a few left the potential's cell as it was.", "In our tests the cohesive energies of 22 transition metals missed by 0.4 eV per atom on average, and a compound carries its elements' errors in proportion.", "The states at the Fermi level are averaged over about 0.1 eV.", "A label such as Al1 counts that element's sites, in the structure's order.", "The formation energy is relative to hcp Hf, α-Ga and fcc Al.", "Our list of phases has no other structure of this formula, so none was compared."], "values": {"formation_energy_eV_per_atom": -0.097, "energy_above_hull_meV_per_atom": 67, "cohesive_energy_eV_per_atom": 3.8, "band_gap_eV": 0.0, "states_at_fermi_level_per_eV_per_atom": 0.37, "unenhanced_sommerfeld_coefficient_mJ_per_K2_per_mol_of_atoms": 0.88, "density_g_per_cm3": 4.62, "volume_Å3_per_atom": 17.43, "magnetic_order": "none", "formation_energy_with_spin_orbit_eV_per_atom": -0.097, "band_gap_with_spin_orbit_eV": 0.0, "states_at_fermi_level_with_spin_orbit_per_eV_per_atom": 0.37, "dimensions_of_bonding": 3, "is_polar": false, "nearest_neighbours_Å": {"Ga–Al": 2.63, "Al–Al": 2.77, "Hf–Al": 2.83}, "neighbours": {"Hf": "12 Al (4 at 2.83, 4 at 2.88 and 4 at 2.90 Å) [cuboctahedron]", "Ga": "10 Al at 2.63 to 3.13 Å", "Al1": "2 Ga at 2.63 Å, 6 Al (4 at 2.80 and 2 at 2.99 Å) and 2 Hf at 2.83 Å", "Al2": "8 Al (2 at 2.77, 4 at 2.82 and 2 at 2.99 Å), 2 Hf at 2.90 Å and 2 Ga at 2.94 Å [cuboctahedron]", "Al3": "7 Al at 2.77 to 2.82 Å, 3 Ga (2 at 2.82 and 1 at 3.13 Å) and 1 Hf at 2.88 Å"}, "shortest_distances_of_other_pairs_Å": {"Ga–Ga": 3.38, "Hf–Hf": 3.87}, "lowest_mixture_of_other_formulas": [{"formula": "Al", "share_of_atoms": 0.545}, {"formula": "HfGaAl2", "space_group": "I4/mmm", "share_of_atoms": 0.364, "formation_energy_eV_per_atom": -0.451, "structure_is_from": "Alexandria"}, {"formula": "Ga", "share_of_atoms": 0.091}], "energy_above_that_mixture_meV_per_atom": 67}, "structure": {"cell": {"a": 3.872, "b": 8.157, "c": 12.142}, "sites": [["Hf", "2a", 0, 0, 0], ["Ga", "4i", 0, 0, 0.3608], ["Al", "4h", 0, 0.2473, 0.5], ["Al", "4j", 0.5, 0, 0.1781], ["Al", "8l", 0, 0.2513, 0.1662]], "relaxed_in": "r²SCAN", "before_relaxation": {"source": "a calculated one from the Alexandria database", "space_group": "Immm", "cell": {"a": 3.953, "b": 8.23, "c": 12.131}, "sites": [["Hf", "2a", 0, 0, 0], ["Ga", "4i", 0, 0, 0.362], ["Al", "4h", 0, 0.2515, 0.5], ["Al", "4j", 0.5, 0, 0.1781], ["Al", "8l", 0, 0.2498, 0.1662]]}}, "notes_on_the_results": {"notes": ["No moments survive from a start with parallel spins."]}, "run_times": {"relaxation_and_ground_state": ["The learned potential PET-MAD, first guess at the structure, which DFT may not use (11 atoms): 12 s on 4 vCPUs (AMD EPYC).", "r²SCAN single point, 4 runs (11 atoms): from 8 s (189 k-points, light settings) to 18 s (432 k-points) on 4 vCPUs (AMD EPYC), summing to 50 s.", "r²SCAN relaxation, 2 runs (11 atoms): 10 s (225 k-points, 6 steps) and 15 s (432 k-points, 5 steps) on 16 vCPUs (AMD EPYC).", "r²SCAN single point with band energies (11 atoms, 288 k-points, bands at 193 k-points): 10 s on 16 vCPUs (AMD EPYC).", "r²SCAN single point with density of states (11 atoms, 128 k-points, 1,024-point k-mesh for the density of states): 8 s on 16 vCPUs (AMD EPYC).", "r²SCAN+SOC single point with density of states (11 atoms, 128 k-points, 1,024-point k-mesh for the density of states): 32 s on 16 vCPUs (AMD EPYC).", "Together these used 24 vCPU-minutes."]}}